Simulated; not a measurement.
{"formula": "SbSeI", "space_group": "Pnma", "property": "the phonon spectrum, its stability, and the vibrational entropy and zero-point energy", "method": {"name": "harmonic phonons, starting from the crystal as relaxed in r²SCAN+rVV10", "program": "dft", "settings": {"functional": "r2SCAN"}, "run_in": "r²SCAN+rVV10", "as_run": ["Harmonic phonons with r²SCAN+rVV10, by frozen waves at 8 distinct wavevectors, interpolated by phonopy from a superlattice that is at least 8 Å across. The LO–TO splitting is from Born charges and ε∞ found by perturbation theory with r²SCAN."], "by_quantity": ["standard entropy: r²SCAN+rVV10, harmonic, at 298 K", "heat capacity: r²SCAN+rVV10, harmonic, at constant volume, at 298 K", "highest phonon at Γ without LO–TO splitting: r²SCAN+rVV10, harmonic"], "in_general": "Force constants come from frozen waves, after relaxing the crystal again if the functional is another, and the LO–TO splitting from Born charges. Anharmonicity is left out, so a structure that heat keeps stable can have imaginary modes. Soft modes depend strongly on the cell, and therefore on the functional. Nine in ten simple crystals' entropies lie within 6% of measured ones (76 tests; CRC Handbook; Robie and Hemingway, 1995). The DFT code gives the forces and Born charges. Our own scripts find the force constants and frequencies at the calculated wavevectors. phonopy interpolates between them, and the scripts sum over its modes."}, "notes": ["Harmonic phonons with r²SCAN+rVV10, by frozen waves at 8 distinct wavevectors, interpolated by phonopy from a superlattice that is at least 8 Å across. The LO–TO splitting is from Born charges and ε∞ found by perturbation theory with r²SCAN.", "Dispersion: every mode's frequency in cm⁻¹ along three lines from Γ, in the reciprocal axes of the conventional cell, up to the wave that doubles the primitive cell. A point with * is interpolated. At ζ = 0 the modes have the field of a long wave along that line. On a superlattice under 10 Å across, a low mode with * can be off by half or more, as one was in HfVGe."], "caution": "Some of these results are doubtful; see the notes after them.", "values": {"has_no_imaginary_phonon_by_r²SCAN+rVV10": true, "lowest_optical_phonon_at_Γ_(negative_if_imaginary)_by_r²SCAN+rVV10_in_cm⁻¹": 25, "highest_phonon_at_Γ_without_the_LO_shift_by_r²SCAN+rVV10_in_cm⁻¹": 218, "lowest_phonon_among_the_waves_that_double_the_cell_(negative_if_imaginary)_by_r²SCAN+rVV10_in_cm⁻¹": 18, "most_imaginary_phonon_(negative_or_0_if_there_is_none)_by_r²SCAN+rVV10_in_cm⁻¹": 0, "top_of_the_phonon_spectrum_by_r²SCAN+rVV10_in_cm⁻¹": 223, "mean_phonon_frequency_by_r²SCAN+rVV10_in_cm⁻¹": 105, "ratio_of_the_lowest_phonon_gap's_upper_edge_to_its_lower_(1_if_there_is_no_gap)_by_r²SCAN+rVV10": 1.1, "zero-point_energy_by_r²SCAN+rVV10_in_meV_per_atom": 19.5, "vibrational_entropy_at_298_K_by_r²SCAN+rVV10_in_J/(K·mol_of_atoms)": 46.5, "harmonic_heat_capacity_at_298_K_by_r²SCAN+rVV10_in_J/(K·mol_of_atoms)": 24.3}, "structure": {"cell": {"a": 8.835, "b": 4.141, "c": 10.497}, "sites": [["Sb", "4c", 0.1154, 0.25, 0.1293], ["Se", "4c", 0.3357, 0.25, 0.4537], ["I", "4c", 0.015, 0.25, 0.6741]], "relaxed_in": "r²SCAN+rVV10", "starting_structure": "a measured one from the Crystallography Open Database"}, "notes_on_the_results": {"notes": ["Stability: no mode is imaginary at the wavevectors that were calculated. Between them the interpolation dips to 15i cm⁻¹ in a few modes, which is probably its own error. Calculated directly at q = (0, 1/6, 0), where it gave 15i, the lowest mode is 17 cm⁻¹. Here q is in the reciprocal axes of the conventional cell.", "At Γ the optical modes are at 25, 32, 40, 41, 45, 47, 48, 52, 54, 60, 63, 66, 72, 72, 75, 98, 100, 105, 106, 117, 125, 126, 126, 137, 139, 170, 177, 181, 183, 211, 215, 217 and 218 cm⁻¹. That is without the field of a longitudinal wave, with which the highest is 223 cm⁻¹. No mode elsewhere is higher.", "On the zone's boundary, where a wave doubles the cell, the lowest mode at each point is 18 cm⁻¹ at q = (1/2, 0, 0), 20 cm⁻¹ at q = (1/2, 0, 1/2), 20 cm⁻¹ at q = (0, 0, 1/2), 44 cm⁻¹ at q = (0, 1/2, 0), 45 cm⁻¹ at q = (1/2, 1/2, 0), 45 cm⁻¹ at q = (0, 1/2, 1/2) and 46 cm⁻¹ at q = (1/2, 1/2, 1/2). The softest has 56% of its kinetic energy on Sb, 23% on I and 21% on Se, and moves the atoms mostly along b. Sb moves furthest.", "Branches, with each element's share of their kinetic energy: 32 from 0 to 191 cm⁻¹ (37% I, 33% Sb, 29% Se); 4 from 210 to 223 cm⁻¹ (65% Se, 34% Sb). The gap between them is 19 cm⁻¹ wide, and the frequency of its upper edge is 1.10 times that of its lower edge.", "The mean frequency is 105 cm⁻¹. By element it is 101 for Sb, 142 for Se and 71 for I. At 298 K the root-mean-square displacement along one axis, averaged over all directions, is 0.201 Å for Sb, 0.171 Å for Se and 0.172 Å for I. No displacement here counts as a value, and each may be far off, since they rest on the longest waves, which the interpolation makes too soft.", "The zero-point energy is 19.5 meV per atom, and the vibrational free energy, with it, is −64 meV per atom at 298 K, −240 at 600 K and −532 at 1000 K. At 298 K the entropy is 46.5 and the heat capacity at constant volume 24.3 J/(K·mol of atoms), which is 97% of 3R. These leave out anharmonicity and thermal expansion.", "Along (ζ, 0, 0), ζ = 0: 0 (×3), 25, 32, 40, 41, 45, 47, 48, 52, 54, 60, 63, 66, 72, 75, 76, 98, 100, 105, 109, 117, 125, 126, 126, 137, 139, 170, 177, 182, 183, 211, 215, 217, 223; ζ = 1/4*: 10, 11, 21, 23, 30, 41, 43 (×2), 48, 48, 51, 52, 60, 65, 66, 72, 74, 74, 98, 98, 108, 109, 118, 124, 126, 126, 137, 138, 171, 177, 181, 181, 211, 214, 219, 222; ζ = 1/2: 18 (×2), 22 (×2), 37 (×2), 44 (×2), 47 (×2), 50 (×2), 63 (×2), 69 (×2), 73 (×2), 97 (×2), 109 (×2), 121 (×2), 126 (×2), 138 (×2), 175 (×2), 179 (×2), 213 (×2), 221 (×2).", "Along (0, ζ, 0), ζ = 0: 0 (×3), 25, 32, 40, 45, 47, 48, 52, 54, 60, 63, 66, 72, 72, 75, 98, 100, 101, 105, 106, 117, 125, 126, 137, 139, 170, 177, 178, 181, 183, 211, 215, 217, 218; ζ = 1/4*: 10, 31, 37, 41, 44, 51, 57, 59, 62, 64, 67, 71, 72, 77, 77, 82, 90, 94, 98, 103, 103, 108, 110, 113, 139, 141, 143, 154, 160, 162, 163, 175, 210, 214, 215, 215; ζ = 1/2: 44 (×2), 49 (×2), 49 (×2), 54 (×2), 60 (×2), 67 (×2), 69 (×2), 70 (×2), 87 (×2), 92 (×2), 112 (×2), 113 (×2), 142 (×2), 142 (×2), 150 (×2), 164 (×2), 212 (×2), 214 (×2).", "Along (0, 0, ζ), ζ = 0: 0 (×3), 25, 32, 40, 41, 45, 47, 52, 52, 54, 60, 63, 66, 72, 72, 75, 98, 105, 106, 116, 117, 125, 126, 126, 137, 139, 170, 181, 183, 191, 211, 215, 218, 221; ζ = 1/4*: 10, 13, 17, 23, 34, 34, 45, 47, 48, 52, 55, 56, 59, 61, 66, 70, 71, 73, 98, 100, 111, 116, 119, 125, 126, 126, 137, 138, 170, 177, 187, 191, 211, 214, 219, 220; ζ = 1/2: 20 (×2), 20 (×2), 32 (×2), 49 (×2), 53 (×2), 54 (×2), 60 (×2), 67 (×2), 70 (×2), 97 (×2), 114 (×2), 122 (×2), 126 (×2), 138 (×2), 173 (×2), 190 (×2), 212 (×2), 220 (×2)."], "on_the_method": {"caveats": ["Stability: no mode is imaginary at the wavevectors that were calculated. Between them the interpolation dips to 15i cm⁻¹ in a few modes, which is probably its own error."]}}, "run_times": {"this_calculation": ["r²SCAN+rVV10 single point, 2 runs (12 atoms): 61 s (72 k-points) and 87 s (64 k-points) on 4 vCPUs (Intel Xeon).", "r²SCAN+rVV10 single point, 55 runs: from 39 s (12 atoms, 64 k-points) to 9.2 min (72 atoms, 12 k-points) on 16 vCPUs, summing to 2.2 h.", "r²SCAN DFPT permittivity and Born charges with their ground state (12 atoms, 40 k-points, 1,152-point k-mesh for the field's response in a reduced basis): 4.6 min on 16 vCPUs (AMD EPYC).", "phonopy, phonon spectrum and thermal properties from given force constants (12 atoms): 2 s on 4 vCPUs (AMD EPYC).", "phonopy, phonon dispersion from given force constants (12 atoms): 1 s on 4 vCPUs (AMD EPYC).", "Together these used 36 vCPU-hours."]}}